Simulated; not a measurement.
{"formula": "PdTi5S10", "space_group": "P-1", "property": "band gap", "method": {"name": "HSE06, without phonons or spin–orbit coupling", "program": "dft", "known_error": "In our tests HSE06 closed several narrow gaps, of up to 0.3 eV, and an optical one of 0.75 eV. A zero can also be false where the real crystal has a lower symmetry."}, "notes": ["The calculation keeps the crystal's symmetry, so it could miss a gap that needs orbitals or charges to order, or atoms to pair."], "structure": {"cell": {"a": 5.933, "b": 6.847, "c": 8.37, "alpha": 107.7, "beta": 110.96, "gamma": 89.67}, "sites": [["Pd", "1a", 0, 0, 0], ["Ti", "1e", 0.5, 0.5, 0], ["Ti", "2i", 0.1031, 0.693, 0.2082], ["Ti", "2i", 0.3023, 0.1008, 0.6013], ["S", "2i", 0.0151, 0.9576, 0.6941], ["S", "2i", 0.1859, 0.4436, 0.7032], ["S", "2i", 0.2172, 0.3566, 0.0961], ["S", "2i", 0.383, 0.8418, 0.1036], ["S", "2i", 0.4179, 0.7575, 0.4986]], "relaxed_in": "r²SCAN", "starting_structure": "a guess, made by putting other elements into another crystal's structure, and relaxing or resizing it with learned potentials"}, "values": {"band_gap_eV": 0.0}, "ground_state": {"method": "r²SCAN", "program": "dft", "energy_above_hull_meV_per_atom": 2, "band_gap_eV": 0.0, "magnetic_order": "none"}, "notes_on_the_results": {"notes": ["The valence and conduction bands overlap, by at least 0.25 eV."]}, "run_times": {"this_property": ["HSE06 single point with band energies (16 atoms, 48 k-points, bands at 9 k-points): 35 s on 16 vCPUs (AMD EPYC).", "HSE06 single point (16 atoms, 48 k-points): 33 s on 16 vCPUs (AMD EPYC).", "Together these used 18 vCPU-minutes."]}}